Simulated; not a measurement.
{"formula": "CaSc2O4", "space_group": "Pnma", "property": "band gap under pressure", "method": {"name": "r²SCAN, from cells of slightly less and more volume with the shape and atoms relaxed, at 0 K", "program": "dft", "known_error": "In our tests of r²SCAN on nine mostly stiff crystals without moments, the gap's dE/d ln V was on average 1.0 eV from the measured one and its dE/dP 7 meV per GPa, though a soft crystal's error per GPa can be many times that."}, "notes": ["The remaining notes are on the crystal's structure and ground state.", "The gap in r²SCAN is typically 20 to 30% too narrow, by our tests."], "caution": "Some of these results are doubtful; see the notes after them.", "structure": {"cell": {"a": 9.44, "b": 3.137, "c": 11.095}, "sites": [["Ca", "4c", 0.2443, 0.25, 0.1527], ["Sc", "4c", 0.0701, 0.25, 0.3876], ["Sc", "4c", 0.0802, 0.25, 0.893], ["O", "4c", 0.08, 0.25, 0.5756], ["O", "4c", 0.2923, 0.25, 0.828], ["O", "4c", 0.3765, 0.25, 0.524], ["O", "4c", 0.478, 0.25, 0.284]], "relaxed_in": "r²SCAN", "starting_structure": "a measured one from the Crystallography Open Database"}, "values": {"gap_slope_with_pressure_meV_per_GPa": -0.3, "gap_slope_with_log_volume_eV": 0.05, "least_direct_gap_slope_with_log_volume_eV": 0.05, "hydrostatic_bulk_modulus_GPa": 156}, "ground_state": {"method": "r²SCAN", "program": "dft", "energy_above_hull_meV_per_atom": 0, "band_gap_eV": 4.03, "magnetic_order": "none"}, "notes_on_the_results": {"notes": ["With 2% less and more volume (steps of 0.02 in ln V), and the shape and atoms relaxed, the pressure changes by +3.25 and −3.01 GPa, which is a bulk modulus of 156 GPa. Each 1% of volume changes a by 0.44%, b by 0.27% and c by 0.29%.", "The r²SCAN gap changes by −2 meV when squeezed and by 0 meV when stretched, so dE/d ln V is 0.05 eV and dE/dP is −0.3 meV per GPa. The two sides differ, so that slope is rough.", "The gap stays direct, so the least direct gap has nearly the same slope.", "A slope of under 1 eV in the volume is within the method's error, so even its sign is unsure."]}, "run_times": {"this_property": ["r²SCAN relaxation in a fixed cell, 6 runs (28 atoms, 120 k-points): from 31 s (3 steps) to 2.2 min (6 steps) on 16 vCPUs, summing to 6.0 min.", "r²SCAN single point with band energies, 3 runs (28 atoms, bands at 76 k-points): from 11 s to 15 s (both of those: 32 k-points) on 16 vCPUs (AMD EPYC), summing to 38 s.", "Together these used 1.8 vCPU-hours."]}}